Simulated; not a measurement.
{"material": "amorphous Al₀.₈Mg₀.₂O₁.₄ on monolayer MoSe₂", "family": "amorphous insulators on monolayer channels", "design": {"channel": "MoSe2", "host": "Al", "guest": "Mg", "share": 0.2, "nitrogen": 0}, "what": "one periodic stack of amorphous Al₀.₈Mg₀.₂O₁.₄ and monolayer MoSe₂, with two interfaces", "formula": "Al48Mg12Mo12H8O88Se24", "method": "A stack is periodic, with one perfect trigonal prismatic sheet of 12 formula units between the two faces of a film of the insulator. The film was melted and quenched alone by the learned potential PET-MAD, with every mass set to 25 u, and four hydrogens on each face, which extra anions balance (two H₂O in an oxide). Restraints kept it within 21 Å, the anions apart, and each hydrogen on an anion near its face. That potential, with D3's dispersion, laid the sheet on the film and set the stack's height. Then r²SCAN+rVV10 relaxed its atoms for up to about eight steps at Γ, and r²SCAN at one other k-point lined up the sheet and the film's middle by the potentials at their atoms. The insulator's edges are medians over 6 cells of the glass alone, which PET-MAD quenched and r²SCAN relaxed. They are from PBE0 with 1/ε∞ of exact exchange, in one snapshot of PET-MAD's zero-point and 300 K vibrations. The sheet is cut from the 2H crystal, as r²SCAN+rVV10 relaxes that. Its edges are the free sheet's in HSE06, each moved as spin–orbit coupling moves r²SCAN's. The code is our DFT code, but for the crystal, the spin–orbit shifts and the glass's ε∞, which are VASP's.", "check_against_measurements": {"summary": "This method failed its check, against 20 barriers for holes by photoemission on MoS₂ and WS₂ of one or more layers. A change of insulator was 1.31 eV off (root mean square), where 0.5 was allowed and predicting no change gives 1.28. The values were 1.0 eV off, and the worst, one each of TiO₂ and ZnO, 2.5 eV. Three changes of channel on silica were 0.95 eV off, against 0.57. Six conduction edges by internal photoemission were from 0.4 eV too low to 1.4 eV too high. These figures are from before hydrogen was tethered to the anions in the melt. The channel's gap, which the barrier for electrons subtracts, is unchecked, as are the density, the permittivity and the bonds.", "properties": {}}, "caveats": ["The barriers rest on the dipoles of the film's faces, which the potential and the assumed amount of hydrogen set, and the standard errors leave that out. The potential feels no long-range field, and nothing keeps a film unpolarised. So a stack's barriers are for the film's middle, between faces whose own can differ by 2 eV. An insulator that is grown on a sheet may meet it quite differently, and its screening of the sheet's gap isn't included.", "A stack has a gap if r²SCAN gives it over 0.3 eV at its one k-point. The others are averaged in, and the mean is unsound if they are the majority.", "By our own rule, a cell is partly crystallised if its cations' strongest Bragg peak is over half a perfect crystal's. Glassy ones have 0.15 to 0.4 of it, and some lie between.", "The hybrid's gaps of these glasses can miss those of real films by about 2 eV either way. Silica's is 9.9 eV against a measured 8.9 (Afanas'ev and Stesmans, 2000).", "The quick quench leaves defects in some films, such as molecules of water, or silicon with under four anions."], "this_stack": {"electron_barrier_ev": 1.609, "hole_barrier_ev": 3.575, "r2scan_gap_at_one_k_point_ev": 1.992}, "mean_of_all_stacks": {"electron_barrier_ev": 2.07, "hole_barrier_ev": 3.113, "percent_with_a_gap": 100.0}, "partly_crystallised": false, "strongest_bragg_peak_of_the_cations": 0.158, "closest_pair_across_without_hydrogen": {"atoms": "Se–O", "angstrom": 2.94}, "hydrogens_on_no_anion": 0, "oxygens_with_two_or_more_hydrogens": 0, "quench_ps": 14.7, "structure_from_learned_potential": {"lattice_angstrom": [[11.46, 0.0, 0.0], [-5.73, 9.924, 0.0], [0.0, 0.0, 26.1]], "sites_fractional": [["Mo", 0.1889, 0.6664, 0.0633], ["Se", 0.8554, 0.3324, 0.0003], ["Se", 0.8562, 0.3338, 0.127], ["Mo", 0.3549, 0.9993, 0.0636], ["Se", 0.022, 0.6658, 0.9999], ["Se", 0.0222, 0.6669, 0.1264], ["Mo", 0.187, 0.1646, 0.0628], ["Se", 0.8568, 0.8345, 0.9989], ["Se", 0.8547, 0.8322, 0.1256], ["Mo", 0.3556, 0.5001, 0.0623], ["Se", 0.0213, 0.1664, 0.9997], ["Se", 0.0217, 0.1659, 0.1268], ["Mo", 0.522, 0.8324, 0.063], ["Se", 0.1876, 0.4995, 0.9999], ["Se", 0.1901, 0.5003, 0.1265], ["Mo", 0.524, 0.3338, 0.0632], ["Se", 0.1893, 0.9993, 0.9995], ["Se", 0.188, 0.9991, 0.1267], ["Mo", 0.6897, 0.6657, 0.0616], ["Se", 0.3554, 0.332, 0.9995], ["Se", 0.3553, 0.3325, 0.1246], ["Mo", 0.8555, 0.9997, 0.0632], ["Se", 0.5218, 0.6668, 0.9986], ["Se", 0.5238, 0.6652, 0.1246], ["Mo", 0.6896, 0.1664, 0.0641], ["Se", 0.355, 0.8332, 0.9997], ["Se", 0.3559, 0.8326, 0.127], ["Mo", 0.8551, 0.4995, 0.0633], ["Se", 0.5236, 0.1666, 0.0014], ["Se", 0.5218, 0.1664, 0.1271], ["Mo", 0.0223, 0.8332, 0.0628], ["Se", 0.6894, 0.4982, 0.9989], ["Se", 0.6892, 0.5011, 0.1264], ["Mo", 0.0221, 0.3327, 0.0636], ["Se", 0.6887, 0.0002, 0.0001], ["Se", 0.6879, 0.9979, 0.127], ["O", 0.2452, 0.8966, 0.4697], ["Al", 0.6769, 0.7177, 0.3175], ["Al", 0.0334, 0.3962, 0.7283], ["O", 0.7752, 0.9109, 0.435], ["Al", 0.7814, 0.2882, 0.5012], ["Al", 0.5252, 0.375, 0.7619], ["O", 0.102, 0.4284, 0.5528], ["O", 0.0161, 0.6322, 0.8255], ["O", 0.2924, 0.161, 0.4295], ["Al", 0.0552, 0.302, 0.5051], ["Al", 0.91, 0.9378, 0.3982], ["Al", 0.84, 0.08, 0.5716], ["Mg", 0.2533, 0.1257, 0.7813], ["O", 0.7603, 0.4836, 0.7856], ["Al", 0.0262, 0.1691, 0.7907], ["Al", 0.9192, 0.9394, 0.2818], ["O", 0.3503, 0.2933, 0.7362], ["O", 0.2857, 0.372, 0.2388], ["Al", 0.4424, 0.8184, 0.8001], ["O", 0.0731, 0.2821, 0.3074], ["Al", 0.9266, 0.3716, 0.4009], ["O", 0.6232, 0.6689, 0.3812], ["Al", 0.1758, 0.2263, 0.2825], ["Al", 0.7129, 0.0741, 0.7922], ["O", 0.5707, 0.2006, 0.3852], ["O", 0.7288, 0.7898, 0.7313], ["Al", 0.6416, 0.482, 0.505], ["Al", 0.2622, 0.1316, 0.596], ["O", 0.6762, 0.1262, 0.4675], ["Mg", 0.1766, 0.2989, 0.3882], ["O", 0.7143, 0.2238, 0.817], ["O", 0.8192, 0.2003, 0.3734], ["O", 0.0866, 0.6671, 0.585], ["O", 0.0805, 0.485, 0.6661], ["O", 0.8486, 0.3433, 0.7239], ["O", 0.8582, 0.0765, 0.807], ["O", 0.7081, 0.9309, 0.5444], ["Mg", 0.3927, 0.1645, 0.3593], ["O", 0.2361, 0.0002, 0.726], ["O", 0.4597, 0.8705, 0.5147], ["O", 0.5252, 0.9417, 0.3904], ["Al", 0.6181, 0.0221, 0.5241], ["Al", 0.0359, 0.61, 0.6497], ["Mg", 0.2297, 0.513, 0.6079], ["O", 0.607, 0.8267, 0.3129], ["O", 0.8055, 0.747, 0.8164], ["O", 0.0477, 0.247, 0.7246], ["O", 0.6987, 0.2916, 0.6273], ["Mg", 0.7007, 0.7979, 0.4941], ["O", 0.8647, 0.0717, 0.6382], ["Mg", 0.5402, 0.4293, 0.6356], ["O", 0.6789, 0.3648, 0.4761], ["Al", 0.5314, 0.9426, 0.6936], ["Al", 0.8883, 0.6521, 0.8007], ["Al", 0.057, 0.5508, 0.5279], ["Al", 0.6626, 0.3675, 0.4067], ["O", 0.0925, 0.4385, 0.3838], ["Mg", 0.6, 0.8228, 0.3982], ["O", 0.3424, 0.4906, 0.3945], ["O", 0.5378, 0.5496, 0.2886], ["O", 0.9588, 0.767, 0.7456], ["Al", 0.4075, 0.6996, 0.5125], ["O", 0.4515, 0.0923, 0.8885], ["Al", 0.3932, 0.5459, 0.2591], ["Al", 0.0789, 0.8239, 0.5881], ["O", 0.4933, 0.0602, 0.6703], ["Mg", 0.8052, 0.7024, 0.6777], ["O", 0.2651, 0.7209, 0.3922], ["O", 0.8525, 0.5326, 0.6515], ["Al", 0.5111, 0.6884, 0.632], ["Al", 0.9077, 0.8903, 0.7688], ["O", 0.8303, 0.4451, 0.3903], ["Al", 0.4803, 0.4005, 0.3237], ["O", 0.9849, 0.1401, 0.5341], ["Mg", 0.3941, 0.1567, 0.6984], ["Al", 0.1089, 0.8464, 0.7072], ["O", 0.9315, 0.9796, 0.708], ["Mg", 0.0628, 0.0365, 0.5106], ["O", 0.1568, 0.7219, 0.6953], ["Al", 0.1256, 0.564, 0.8215], ["O", 0.8778, 0.4494, 0.5418], ["O", 0.6883, 0.0236, 0.727], ["O", 0.3274, 0.6082, 0.3069], ["Al", 0.3667, 0.8849, 0.359], ["O", 0.1794, 0.3006, 0.8177], ["O", 0.4174, 0.6343, 0.573], ["Al", 0.639, 0.6945, 0.7886], ["O", 0.2324, 0.6396, 0.4978], ["Al", 0.3171, 0.2772, 0.4789], ["Al", 0.2063, 0.9856, 0.4252], ["O", 0.1531, 0.1544, 0.6344], ["Al", 0.022, 0.1294, 0.6724], ["O", 0.5374, 0.9912, 0.8118], ["Al", 0.5007, 0.5453, 0.4221], ["O", 0.7717, 0.1797, 0.5534], ["Mg", 0.3176, 0.4337, 0.7671], ["O", 0.7864, 0.7804, 0.2549], ["O", 0.0217, 0.9037, 0.4399], ["Al", 0.198, 0.7304, 0.4523], ["O", 0.4767, 0.4329, 0.4807], ["O", 0.5055, 0.2753, 0.2951], ["O", 0.7615, 0.6543, 0.4877], ["O", 0.2752, 0.9689, 0.3686], ["O", 0.3038, 0.2757, 0.3308], ["O", 0.8313, 0.0342, 0.291], ["O", 0.3544, 0.6065, 0.6665], ["O", 0.5422, 0.7541, 0.814], ["Al", 0.7782, 0.4408, 0.5909], ["O", 0.2103, 0.5375, 0.7578], ["O", 0.9927, 0.4013, 0.7969], ["O", 0.5474, 0.421, 0.3865], ["O", 0.2792, 0.7423, 0.8281], ["O", 0.0265, 0.6527, 0.4756], ["O", 0.9408, 0.3389, 0.4688], ["O", 0.1717, 0.4908, 0.871], ["O", 0.3909, 0.8804, 0.2948], ["O", 0.5198, 0.0921, 0.5548], ["O", 0.0804, 0.0576, 0.2644], ["O", 0.5968, 0.8601, 0.6537], ["O", 0.0591, 0.0333, 0.7946], ["Al", 0.7462, 0.3742, 0.6863], ["O", 0.0074, 0.1073, 0.3811], ["Al", 0.5367, 0.1396, 0.8318], ["O", 0.4078, 0.815, 0.7328], ["O", 0.5131, 0.686, 0.4658], ["O", 0.18, 0.3021, 0.467], ["Al", 0.9402, 0.7446, 0.4823], ["Mg", 0.3496, 0.9529, 0.5318], ["Al", 0.2532, 0.5649, 0.368], ["Al", 0.831, 0.3785, 0.7908], ["Al", 0.6478, 0.1089, 0.4015], ["O", 0.4523, 0.6924, 0.2239], ["Al", 0.5364, 0.1572, 0.6141], ["Al", 0.7603, 0.9416, 0.6896], ["O", 0.5245, 0.5211, 0.7806], ["O", 0.8646, 0.8438, 0.3402], ["O", 0.4247, 0.2261, 0.6243], ["Al", 0.4533, 0.7792, 0.2794], ["O", 0.47, 0.2135, 0.792], ["O", 0.9918, 0.8475, 0.5383], ["O", 0.0051, 0.7959, 0.6491], ["O", 0.6184, 0.6236, 0.645], ["Al", 0.9268, 0.1636, 0.3367], ["O", 0.2385, 0.9646, 0.5896], ["O", 0.6458, 0.4616, 0.5714], ["O", 0.2564, 0.1654, 0.5314], ["Al", 0.2718, 0.6605, 0.7086], ["O", 0.5982, 0.3724, 0.702], ["H", 0.7338, 0.9625, 0.2988], ["H", 0.5913, 0.2808, 0.2913], ["H", 0.3058, 0.3521, 0.2046], ["H", 0.7417, 0.7685, 0.2225], ["H", 0.4432, 0.1517, 0.9121], ["H", 0.2316, 0.5454, 0.8977], ["H", 0.1725, 0.3584, 0.8449], ["H", 0.244, 0.7986, 0.8395]]}, "structure_after_r2scan": {"lattice_angstrom": [[11.46, 0.0, 0.0], [-5.73, 9.924, 0.0], [0.0, 0.0, 26.1]], "sites_fractional": [["Mo", 0.2367, 0.6657, 0.0645], ["Se", 0.9024, 0.3309, 0.0009], ["Se", 0.9036, 0.3322, 0.1285], ["Mo", 0.4029, 0.9985, 0.0645], ["Se", 0.0696, 0.6649, 0.0007], ["Se", 0.0696, 0.6652, 0.1281], ["Mo", 0.2347, 0.1637, 0.0645], ["Se", 0.9035, 0.8325, 0.0004], ["Se", 0.9026, 0.8311, 0.1277], ["Mo", 0.4035, 0.4992, 0.0644], ["Se", 0.0689, 0.1648, 0.0008], ["Se", 0.0686, 0.1646, 0.1284], ["Mo", 0.5692, 0.8313, 0.0645], ["Se", 0.2367, 0.499, 0.001], ["Se", 0.2363, 0.4993, 0.128], ["Mo", 0.5707, 0.3312, 0.0647], ["Se", 0.2364, 0.9984, 0.0006], ["Se", 0.2357, 0.9978, 0.1283], ["Mo", 0.7366, 0.6646, 0.0635], ["Se", 0.403, 0.331, 0.0012], ["Se", 0.4029, 0.3312, 0.1275], ["Mo", 0.9025, 0.9982, 0.0645], ["Se", 0.5693, 0.6651, 0.0004], ["Se", 0.5718, 0.6653, 0.1275], ["Mo", 0.7365, 0.1647, 0.0651], ["Se", 0.4029, 0.8321, 0.0006], ["Se", 0.403, 0.8321, 0.1284], ["Mo", 0.903, 0.498, 0.0644], ["Se", 0.5712, 0.1649, 0.0015], ["Se", 0.5694, 0.1644, 0.1287], ["Mo", 0.0698, 0.8318, 0.0643], ["Se", 0.7363, 0.4971, 0.0004], ["Se", 0.7369, 0.499, 0.128], ["Mo", 0.0696, 0.3317, 0.0644], ["Se", 0.7358, 0.9984, 0.001], ["Se", 0.7356, 0.9971, 0.1286], ["O", 0.2367, 0.8959, 0.4689], ["Al", 0.666, 0.7139, 0.3182], ["Al", 0.0224, 0.3921, 0.7243], ["O", 0.7664, 0.9111, 0.4344], ["Al", 0.7735, 0.2906, 0.5], ["Al", 0.5339, 0.3885, 0.7619], ["O", 0.0938, 0.4303, 0.5525], ["O", 0.9631, 0.5651, 0.8155], ["O", 0.2822, 0.1588, 0.4299], ["Al", 0.0465, 0.3036, 0.5049], ["Al", 0.9009, 0.937, 0.3973], ["Al", 0.8296, 0.0835, 0.5714], ["Mg", 0.2336, 0.1451, 0.778], ["O", 0.7232, 0.469, 0.7884], ["Al", 0.0086, 0.1908, 0.7913], ["Al", 0.9053, 0.9338, 0.2807], ["O", 0.352, 0.3055, 0.7311], ["O", 0.2805, 0.3647, 0.2376], ["Al", 0.4199, 0.8181, 0.8029], ["O", 0.0605, 0.2786, 0.3036], ["Al", 0.9175, 0.3698, 0.4], ["O", 0.6153, 0.6665, 0.3824], ["Al", 0.1635, 0.2204, 0.2815], ["Al", 0.6953, 0.0727, 0.7927], ["O", 0.5623, 0.1993, 0.3847], ["O", 0.7057, 0.8051, 0.7375], ["Al", 0.6333, 0.4826, 0.5054], ["Al", 0.2552, 0.1346, 0.5966], ["O", 0.6659, 0.1272, 0.4672], ["Mg", 0.1665, 0.2975, 0.388], ["O", 0.7074, 0.2265, 0.8161], ["O", 0.81, 0.1983, 0.3728], ["O", 0.0814, 0.6737, 0.5839], ["O", 0.0788, 0.491, 0.6643], ["O", 0.856, 0.3755, 0.7268], ["O", 0.8351, 0.054, 0.8016], ["O", 0.6982, 0.9341, 0.5445], ["Mg", 0.3845, 0.1636, 0.3597], ["O", 0.2161, 0.0051, 0.7268], ["O", 0.4503, 0.8727, 0.5153], ["O", 0.5151, 0.9402, 0.3899], ["Al", 0.608, 0.0255, 0.5246], ["Al", 0.0295, 0.6141, 0.648], ["Mg", 0.2207, 0.5105, 0.6085], ["O", 0.5932, 0.8203, 0.3142], ["O", 0.7882, 0.7464, 0.8171], ["O", 0.0324, 0.2418, 0.7205], ["O", 0.6906, 0.291, 0.6297], ["Mg", 0.6932, 0.8012, 0.4944], ["O", 0.8487, 0.0736, 0.6384], ["Mg", 0.5355, 0.4399, 0.6368], ["O", 0.6691, 0.3651, 0.4757], ["Al", 0.5115, 0.9439, 0.6954], ["Al", 0.8561, 0.6402, 0.7967], ["Al", 0.0497, 0.5541, 0.5279], ["Al", 0.6525, 0.3661, 0.4062], ["O", 0.0827, 0.4341, 0.3822], ["Mg", 0.5903, 0.8209, 0.3978], ["O", 0.3336, 0.4901, 0.3938], ["O", 0.5264, 0.5462, 0.2895], ["O", 0.9378, 0.7587, 0.7454], ["Al", 0.3985, 0.7018, 0.5133], ["O", 0.4558, 0.1289, 0.8891], ["Al", 0.3837, 0.5409, 0.2575], ["Al", 0.0697, 0.8282, 0.5878], ["O", 0.4732, 0.0595, 0.6712], ["Mg", 0.8052, 0.7358, 0.6801], ["O", 0.2554, 0.7185, 0.391], ["O", 0.851, 0.5337, 0.6477], ["Al", 0.5008, 0.693, 0.6337], ["Al", 0.8817, 0.9095, 0.7738], ["O", 0.8202, 0.4422, 0.3899], ["Al", 0.4655, 0.3974, 0.3246], ["O", 0.9754, 0.1422, 0.5344], ["Mg", 0.3831, 0.1593, 0.7012], ["Al", 0.092, 0.8483, 0.7081], ["O", 0.9095, 0.9641, 0.7037], ["Mg", 0.0567, 0.0421, 0.5103], ["O", 0.1446, 0.7254, 0.6951], ["Al", 0.1084, 0.5372, 0.8191], ["O", 0.87, 0.451, 0.5408], ["O", 0.6705, 0.0332, 0.7268], ["O", 0.3142, 0.6017, 0.3047], ["Al", 0.3576, 0.8826, 0.3577], ["O", 0.1867, 0.3032, 0.8119], ["O", 0.4052, 0.6374, 0.5751], ["Al", 0.6197, 0.6997, 0.792], ["O", 0.2241, 0.6401, 0.4972], ["Al", 0.3091, 0.2775, 0.4787], ["Al", 0.1969, 0.9836, 0.4243], ["O", 0.1382, 0.1506, 0.6326], ["Al", 0.006, 0.12, 0.6706], ["O", 0.52, 0.9927, 0.8144], ["Al", 0.4909, 0.5449, 0.4228], ["O", 0.7628, 0.184, 0.5529], ["Mg", 0.3191, 0.442, 0.7596], ["O", 0.7694, 0.7754, 0.2548], ["O", 0.0127, 0.9018, 0.4382], ["Al", 0.1891, 0.7294, 0.4514], ["O", 0.4676, 0.4338, 0.4811], ["O", 0.4915, 0.2737, 0.2947], ["O", 0.7533, 0.655, 0.4886], ["O", 0.2674, 0.9677, 0.368], ["O", 0.2891, 0.271, 0.3313], ["O", 0.8186, 0.0305, 0.2901], ["O", 0.3461, 0.6037, 0.6703], ["O", 0.5153, 0.7495, 0.819], ["Al", 0.7691, 0.4373, 0.5904], ["O", 0.1865, 0.5327, 0.7565], ["O", 0.9797, 0.3524, 0.7982], ["O", 0.5341, 0.4161, 0.3869], ["O", 0.2472, 0.7296, 0.8266], ["O", 0.018, 0.6533, 0.475], ["O", 0.9324, 0.3384, 0.4679], ["O", 0.1667, 0.4832, 0.8705], ["O", 0.3803, 0.875, 0.2935], ["O", 0.5104, 0.0944, 0.5565], ["O", 0.0672, 0.0516, 0.2636], ["O", 0.5784, 0.864, 0.6552], ["O", 0.0418, 0.0486, 0.7928], ["Al", 0.7452, 0.3869, 0.6861], ["O", 0.9976, 0.1065, 0.3795], ["Al", 0.5285, 0.1503, 0.83], ["O", 0.3904, 0.8132, 0.7351], ["O", 0.5039, 0.6862, 0.467], ["O", 0.1697, 0.2995, 0.4668], ["Al", 0.9319, 0.7455, 0.4816], ["Mg", 0.3406, 0.9558, 0.5316], ["Al", 0.243, 0.5624, 0.3665], ["Al", 0.8327, 0.3896, 0.7954], ["Al", 0.6388, 0.1071, 0.4011], ["O", 0.4483, 0.6888, 0.2229], ["Al", 0.5254, 0.1605, 0.6158], ["Al", 0.7413, 0.948, 0.69], ["O", 0.5148, 0.5275, 0.7799], ["O", 0.8537, 0.8417, 0.3397], ["O", 0.4163, 0.2314, 0.6255], ["Al", 0.4431, 0.7739, 0.2784], ["O", 0.4631, 0.2164, 0.7861], ["O", 0.9846, 0.8515, 0.537], ["O", 0.9955, 0.8015, 0.6486], ["O", 0.6167, 0.6385, 0.6459], ["Al", 0.9168, 0.1624, 0.3349], ["O", 0.2302, 0.9677, 0.5895], ["O", 0.6367, 0.4603, 0.5719], ["O", 0.2505, 0.1696, 0.532], ["Al", 0.2557, 0.6601, 0.7081], ["O", 0.6019, 0.3928, 0.7], ["H", 0.7217, 0.9603, 0.2983], ["H", 0.578, 0.2811, 0.2898], ["H", 0.3167, 0.3412, 0.2081], ["H", 0.7166, 0.7616, 0.2242], ["H", 0.4256, 0.1869, 0.9026], ["H", 0.236, 0.5453, 0.8931], ["H", 0.1903, 0.359, 0.8416], ["H", 0.2218, 0.7773, 0.8504]]}, "definitions": "The barrier for holes is the channel's valence edge less the insulator's, and that for electrons is the insulator's conduction edge less the channel's. By our own rule, the glass's valence edge passes over one filled level for every 20 anions, which in oxides usually puts it 0.2 to 0.7 eV under the highest, and with nitrogen can put it further. Its conduction edge passes over up to as many empty levels that are spread over fewer than ten atoms.", "run_times": ["r²SCAN and HSE06 on the channel in our DFT code, 2 runs (3 to 12 atoms): 10 to 58 s each on 16 vCPUs (AMD EPYC).", "melt, quench and vibrations of the glass with PET-MAD, 6 runs (120 atoms): 1,024 to 1,135 s each on 4 vCPUs (Intel Xeon).", "r²SCAN relaxation of the glass in our DFT code, 6 runs (120 atoms): 125 to 513 s each on 16 vCPUs (AMD EPYC, Intel Xeon).", "levels of the glass in our DFT code, once with HSE06 and twice with dielectric-dependent PBE0, 6 runs (120 atoms): 179 to 343 s each on 16 vCPUs (AMD EPYC, Intel Xeon).", "melt and quench of the film with PET-MAD, 16 runs (156 atoms): 2,537 to 3,203 s each on 4 vCPUs (AMD EPYC).", "relaxation of the sheet on the film with PET-MAD and D3, 16 runs (192 atoms): 415 to 857 s each on 4 vCPUs (AMD EPYC).", "r²SCAN+rVV10 relaxation of the stack in our DFT code, 16 runs (192 atoms): 64 to 201 s each on 16 vCPUs (AMD EPYC, Intel Xeon)."]}